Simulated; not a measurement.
{"formula": "Ba2Mg2Sb3", "space_group": "C2/m", "property": "large polarons", "method": {"name": "r²SCAN+rVV10, by Fröhlich's model and Feynman's solution of it, from the band masses, the Born charges and the vibrations at Γ, with the response to a field in r²SCAN", "program": "dft", "known_error": "In our tests on six simple semiconductors and halides, the electrons' coupling lay within 20% of the value that follows from measurements in five (listed by Devreese, arXiv:cond-mat/0004497) and was half of it in CuCl (whose measured phonon we took from memory), and holes, edges of d or f bands and compounds of Pb, Bi or Po weren't tested."}, "notes": ["Spin–orbit coupling is left out. Where an edge is made of the levels of Sb, other than s levels, it can change that carrier's mass severalfold, and the other values change with the mass.", "Masses are in electron masses, at the polar phonons' energy from each band edge, and α is the Fröhlich coupling. The model leaves out short-range forces, which can trap a carrier whatever its α.", "Here k is in the reciprocal vectors of the cell that is given."], "caution": "Some of these results are doubtful; see the notes after them.", "values": {"electron_frohlich_coupling": 0.838, "electron_polaron_binding_meV": 16, "electron_polaron_mass_m_e": 0.58, "hole_frohlich_coupling": 0.905, "hole_polaron_binding_meV": 17, "hole_polaron_mass_m_e": 0.63, "mean_longitudinal_polar_phonon_meV": 19}, "structure": {"cell": {"a": 18.174, "b": 4.817, "c": 13.476, "beta": 126.14}, "sites": [["Ba", "4i", 0.1088, 0, 0.4554], ["Ba", "4i", 0.2327, 0, 0.8346], ["Mg", "4i", 0.0855, 0, 0.1526], ["Mg", "4i", 0.4636, 0, 0.1847], ["Sb", "4i", 0.111, 0, 0.9598], ["Sb", "4i", 0.3466, 0, 0.6992], ["Sb", "4i", 0.4252, 0, 0.3727]], "relaxed_in": "r²SCAN+rVV10", "starting_structure": "a calculated one from the Alexandria database"}, "ground_state": {"method": "r²SCAN+rVV10", "program": "dft", "energy_above_hull_meV_per_atom": 0, "magnetic_order": "none"}, "notes_on_the_results": {"notes": ["ε∞ is 9.92 and ε₀ is 16.2, and 1/ε∞ − 1/ε₀, as a mean over directions, is 0.0390. The longitudinal polar modes that screen most lie between 13 and 31 meV.", "Electrons, at the zone-boundary point k = (1, 0, −0.5): the conductivity mass is 0.47, and α uses ⟨√m⟩² = 0.62. Summed over the polar modes, α is 0.84, and with a mean phonon of 19 meV the length √(ħ/2mω) is 18.1 Å. The polaron is bound by 15.9 meV, and its mass is 0.58. With the band's anisotropy, the coupling is taken to add to the polaron's mass as α = 1.17 would in a round band. By direction and band, the masses run from about 0.28 to 5.7 or more, so one mass stands for them only roughly.", "Holes, at the zone-boundary point k = (1, 0, 0): the conductivity mass is 0.49, and α uses ⟨√m⟩² = 0.68. Summed over the polar modes, α is 0.91, and with a mean phonon of 18 meV the length √(ħ/2mω) is 17.4 Å. The polaron is bound by 16.9 meV, and its mass is 0.63. With the band's anisotropy, the coupling is taken to add to the polaron's mass as α = 1.42 would in a round band. By direction and band, the masses run from about 0.20 to 6.7 or more, so one mass stands for them only roughly.", "With so narrow a calculated gap, ε∞ and a light band's mass can be far off, and the polarons' values with them.", "The remaining notes are on the crystal's structure and ground state.", "In r²SCAN+rVV10, a gap as narrow as this crystal's is often half the real one, or less."]}, "run_times": {"this_property": ["r²SCAN+rVV10 finite-difference Γ-point phonons with their ground state (14 atoms, 80 k-points): 2.7 min on 16 vCPUs (AMD EPYC).", "r²SCAN DFPT permittivity and Born charges with their ground state (14 atoms, 80 k-points, further k-points of its own for the field's response): 99 s on 16 vCPUs (AMD EPYC).", "r²SCAN+rVV10 single point with band energies, 2 runs (14 atoms, 60 k-points, bands at 105 k-points): 13 to 19 s each on 16 vCPUs (AMD EPYC).", "Together these used 78 vCPU-minutes."]}}